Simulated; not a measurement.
{"formula": "NbRuPdPt", "space_group": "Pmmm", "property": "electric field gradients and quadrupole couplings", "method": {"name": "r²SCAN", "program": "our DFT code", "known_error": "These runs use's own PAW data, which differ from the ground state's."}, "notes": ["The gradients are for atoms at rest. Vzz is the tensor's principal value of largest size. A coupling is the size of eQVzz/h, for the isotope's tabulated quadrupole moment Q (Stone, IAEA, INDC(NDS)-0833, 2021).", "Spin–orbit coupling is left out, which can move the gradients at and beside Pt. In our tests it moved some heavy elements' by next to nothing, and Bi's in Bi₂Se₃ by over half.", "We haven't compared a gradient at Pt with measurement, so the known error doesn't cover it."], "caution": "Some of these results are doubtful; see the notes after them.", "values": {"sites": {"Nb": {"Vzz_1e21_V_per_m2": -1.51, "asymmetry": 0.18, "isotope": "93Nb", "quadrupole_coupling_size_MHz": 11.6, "highest_NQR_line_MHz": 1.94}, "Ru": {"Vzz_1e21_V_per_m2": -4.06, "asymmetry": 0.62, "isotope": "101Ru", "quadrupole_coupling_size_MHz": 45.1, "highest_NQR_line_MHz": 12.7}, "Pd": {"Vzz_1e21_V_per_m2": -3.14, "asymmetry": 0.05, "isotope": "105Pd", "quadrupole_coupling_size_MHz": 50.1, "highest_NQR_line_MHz": 15.0}, "Pt": {"Vzz_1e21_V_per_m2": 7.25, "asymmetry": 0.41, "Vzz_axis": "along a"}}}, "structure": {"cell": {"a": 3.832, "b": 3.878, "c": 4.049}, "sites": [["Nb", "1a", 0, 0, 0], ["Ru", "1f", 0.5, 0.5, 0], ["Pd", "1g", 0, 0.5, 0.5], ["Pt", "1d", 0.5, 0, 0.5]], "relaxed_in": "r²SCAN", "starting_structure": "a calculated one from the Alexandria database"}, "ground_state": {"method": "r²SCAN", "program": "our DFT code", "energy_above_hull_meV_per_atom": 59, "magnetic_order": "none"}, "notes_on_the_results": {"notes": ["By Löwdin's projections in our DFT code, Pt's d orbitals hold 8.87 electrons, and dxy + dx²−y² − (dxz + dyz)/2 − dz² is −0.04, with z along the axis of Vzz. These counts move charge from anions to cations, so they compare only between sites with like neighbours, and to about 0.03 electron. A positive imbalance makes Vzz more positive, but uneven p orbitals, which aren't counted, often outweigh it.", "The gradient at Pd and Pt is what is left of large parts that cancel. In our repeats of gradients over 0.3 × 10²¹ V/m² that passed our other checks, our DFT code's and VASP's sizes differed by over a quarter at 3 of 36 sites of Pd.", "At Nb, Ru and Pd, a coarser mesh of k-points may change the gradient by up to a quarter, or by 0.04 × 10²¹ V/m² where it is small."]}, "run_times": {"this_property": ["Our DFT code, r²SCAN single point with electric field gradients (4 atoms, 16,758 k-points): 82 s on 4 vCPUs (Intel Xeon).", "Our DFT code, r²SCAN single point with electric field gradients on a coarser k-mesh as a check (4 atoms, 6,300 k-points): 39 s on 4 vCPUs (Intel Xeon).", "Our DFT code, r²SCAN single point (4 atoms, 3,456 k-points): 36 s on 4 vCPUs (AMD EPYC).", "Together these used 10 vCPU-minutes."]}}